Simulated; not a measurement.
{"formula": "CsHg(NO3)Cl2", "space_group": "P6_3/mmc", "property": "Bader charges", "method": {"name": "r²SCAN, with Bader's analysis of the density", "program": "our DFT code", "known_error": "In our tests on over 100 crystals, our DFT code's and VASP's mean charges of an element differed by 0.01 e in the median, and by about 0.3 e at most, in perchlorates, where our DFT code's match a calculation with all the electrons."}, "notes": ["A Bader charge is not an oxidation state: in a salt it's usually smaller, and in an alloy it also counts how the atoms share the space.", "Our own script averages the atoms' charges, and gives any maximum of the density on a bond between two like atoms of a non-metal or metalloid to those atoms.", "The values leave out spin–orbit coupling.", "The remaining notes are on the crystal's structure and ground state.", "The gap in r²SCAN is typically 20 to 30% too narrow, by our tests."], "values": {"mean_charges_e": {"Cs": 0.9, "Hg": 0.95, "N": 0.88, "Cl": -0.5, "O": -0.58}, "mean_basin_volumes_Å3": {"Cs": 36.6, "Hg": 22.7, "N": 5.8, "Cl": 29.4, "O": 16.8}}, "structure": {"cell": {"a": 5.934, "c": 11.501}, "sites": [["Cs", "2a", 0, 0, 0], ["Hg", "2c", "1/3", "2/3", 0.25], ["N", "2d", "1/3", "2/3", 0.75], ["Cl", "4f", "1/3", "2/3", 0.0494], ["O", "6h", 0.7889, 0.5778, 0.25]], "relaxed_in": "r²SCAN", "starting_structure": "a calculated one from the Open Quantum Materials Database"}, "ground_state": {"method": "r²SCAN", "program": "our DFT code", "energy_above_hull_meV_per_atom": 0, "magnetic_order": "none"}, "run_times": {"this_property": ["Our DFT code, r²SCAN single point with Bader charges (16 atoms, 196 k-points): 25 s on 4 vCPUs (AMD EPYC)."]}}